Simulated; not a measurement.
{"formula": "BaZrS3", "space_group": "Pnma", "property": "point defect", "of": {"defect": "K on Ba's site"}, "method": {"name": "DD-RSH-CAM supercell at one k-point, with the atoms held where r²SCAN+rVV10 left them after a search in PBEsol, and corrected for its size", "program": "VASP 6.6.1, with our DFT code for the band gap and the permittivities, and pydefect 0.10.1 for the correction", "known_error": "Four deep acceptors' levels were 0.4 to 1.2 eV deeper than measured."}, "notes": ["Charges from +1 to −1 were calculated, in a supercell of 60 atoms whose images lie 10.0 Å apart. There, at one mean-value k-point, away from Γ, VASP relaxed ten defect structures with PBEsol, and then, with r²SCAN+rVV10, the best at each charge that the defect held. A relaxation stops, often at its first step in the second functional, once it is predicted to gain under 4 meV more in the first or 8 meV in the second, and that gain is counted. One that runs out of steps may have up to 50 meV left. The size correction (after Kumagai and Oba) uses a static permittivity of 59 to 66 by axis.", "This K has no valence electron left to give once the defect's charge is −1, so at +1 the further holes are on the host's atoms. Only the nearest neighbours are listed, so longer bonds may be left out.", "The remaining notes are on the crystal's structure and ground state.", "The gap in r²SCAN+rVV10 is typically 20 to 30% too narrow, by our tests."], "caution": "Some of these results are doubtful; see the notes after them.", "structure": {"cell": {"a": 7.098, "b": 9.993, "c": 7.011}, "sites": [["Ba", "4c", 0.0467, 0.25, 0.4902], ["Zr", "4a", 0, 0, 0], ["S", "4c", 0.4951, 0.25, 0.5633], ["S", "8d", 0.2105, 0.533, 0.7105]], "relaxed_in": "r²SCAN+rVV10", "starting_structure": "a calculated one from the Materials Project"}, "values": {"host_band_gap_eV": 1.99, "stable_charges": null, "transition_levels": [{"charges": "+1/-1", "above_valence_band_eV": null, "below_conduction_band_eV": null}]}, "ground_state": {"method": "r²SCAN+rVV10", "program": "our DFT code", "energy_above_hull_meV_per_atom": 0, "magnetic_order": "none"}, "notes_on_the_results": {"notes": ["VASP then ran DD-RSH-CAM on two of the defect's structures and on the perfect cell, with the atoms held. Those are the states that were stable in r²SCAN or might become so, and the hybrid hasn't tested any other charge. The valence-band top is the perfect cell's highest level, moved by r²SCAN's step from its k-point to the true top, and the gap of 2.0 eV is DD-RSH-CAM's by our DFT code. DD-RSH-CAM's share of exact exchange falls from 100% at short range to 12% at long range, which is the inverse of the crystal's electronic permittivity, and is half way between at 0.4 Å. Where a band edge is made of d levels whose shell isn't full, DD-RSH-CAM's gap can be far too wide: by 1 to 3 eV in the monoxides from MnO to NiO (Liu et al., 2020, J. Phys.: Condens. Matter 32, 015502). In our tests it is 0.7 eV too wide in TiO₂, whose shell is empty, and in LiCoO₂, whose cobalt has no moment, it is 6.5 eV where HSE06 gives 4.2.", "As the Fermi level rises through the gap, the defect's charge seems to go from +1 to −1. (+1/−1) isn't settled: at a charge of 0, the search for a trapped hole found only one that has at most a quarter of its orbital on any one atom, and whose depth this method can't give. Whatever that state's energy, the charges +1 and −1 cross 0.60 eV above the valence-band top and 1.38 eV below the conduction-band bottom, so the acceptor level is at least that deep. The charge of +1 may not be stable at all, since the state at a charge of 0 may lie lower.", "Counting from the valence-band top, the study from r²SCAN+rVV10's energies, in HSE06's gap of 1.8 eV, has (+1/−1) unsettled at 0.40 eV.", "At a charge of −1, it has 8 S at 3.18 to 3.51 Å, where Ba had 8 S at 3.15 to 3.43 Å. At a charge of +1, it has 8 S at 2.95 to 3.56 Å, where Ba had 8 S at 3.15 to 3.43 Å (of which 1 S is now 3.63 Å away), and lies 0.5 Å off the site, and one S atom has moved 1.4 Å off its site, and two S have formed a bond of 2.09 Å."]}, "run_times": {"this_property": ["Our DFT code, r²SCAN DFPT permittivity and Born charges with their ground state (20 atoms, 72 k-points, further k-points of its own for the field's response): 1.7 min on 16 vCPUs (AMD EPYC).", "Our DFT code, RPA@r²SCAN dielectric matrix at one q-point with its ground state (20 atoms, 2 k-points, 2,074 empty bands, 150 eV screening cutoff): 65 s on 16 vCPUs (AMD EPYC).", "Our DFT code, DD-RSH-CAM single point (20 atoms, 32 k-points): 2.9 min on 32 vCPUs (Intel Xeon).", "Our DFT code, DD-RSH-CAM's screened stand-in single point with band energies (20 atoms, 32 k-points, bands at 4 k-points): 2.0 min on 32 vCPUs (AMD EPYC).", "Our DFT code, r²SCAN single point, 2 runs (20 atoms): 14 s (24 k-points) and 29 s (90 k-points) on 4 vCPUs (Intel Xeon 6975P-C).", "Our DFT code, r²SCAN single point with band energies, 4 runs (20 atoms): from 12 s (32 k-points, bands at 4 k-points) to 36 s (24 k-points, bands at 57 k-points) on 4 vCPUs, summing to 1.8 min.", "Our DFT code, HSE06 single point with band energies (20 atoms, 32 k-points, bands at 4 k-points): 2.2 min on 32 vCPUs (AMD EPYC).", "Our DFT code, r²SCAN DFPT Γ-point phonons, permittivity and Born charges with their ground state (20 atoms, 72 k-points, further k-points of its own for the field's response): 2.7 min on 16 vCPUs (AMD EPYC).", "pydefect, finite-size charge corrections, 24 runs: 1 to 4 s each on 4 vCPUs (AMD EPYC), summing to 70 s.", "Its runs, timed or not, include those on the perfect crystal, and the semilocal search for the defect's structures."]}}